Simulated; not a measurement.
{"formula": "Ba2P", "space_group": "Pnnm", "property": "a calculation that gave no result", "of": {"calculation": "magnetocrystalline anisotropy", "settings": {"functional": "r2SCAN", "self-consistent": false}}, "method": {"name": "magnetocrystalline anisotropy, for the crystal as relaxed in r²SCAN+rVV10", "program": "dft"}, "caution": "The crystal's structure or ground state is in some doubt; see the notes after the results.", "structure": {"cell": {"a": 7.631, "b": 7.646, "c": 4.696}, "sites": [["Ba", "4g", 0.2915, 0.3081, 0], ["P", "2a", 0, 0, 0]], "relaxed_in": "r²SCAN+rVV10", "starting_structure": "a calculated one from the Alexandria database"}, "ground_state": {"method": "r²SCAN+rVV10", "program": "dft", "energy_above_hull_meV_per_atom": 62, "magnetic_order": "ferromagnetic", "kind_of_order_is_decided_in_this_method": false}, "notes_on_the_results": {"notes": ["The anisotropy is not settled, since the spins' response to spin–orbit coupling could not be solved.", "The remaining notes are on the crystal's structure and ground state.", "Another structure of this formula, one from Alexandria in space group P-3m1, lies 24 meV per atom below the crystal.", "The magnetic order is undecided, since a rougher run with opposed spins, which are slight within the atomic spheres, ended near or below parallel spins and wasn't followed up. DFT often gives a metal weak moments that the real one lacks, so this one's may not be real."]}, "run_times": {"this_calculation": ["r²SCAN single point with force-theorem magnetic anisotropy, stopped by an error (6 atoms, 180 k-points, spin-polarised): 57 s on 16 vCPUs (Intel Xeon)."]}}